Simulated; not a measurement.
{"formula": "K2IrCl6", "space_group": "Fm-3m", "property": "band gap", "method": {"name": "HSE06, without phonons or spin–orbit coupling", "program": "dft", "known_error": "In our one test on a magnet of a 4d or 5d metal HSE06's gap was about 2 eV wider than the measured one, and in 44 magnetic insulators of 3d metals it missed by 0.7 eV on average."}, "notes": ["The least direct gap is taken within one spin.", "HSE06 with spin–orbit coupling isn't set up here for magnets.", "Spin–orbit coupling, which is left out, may change this gap.", "An atomic sphere holds only a third to three quarters of a 4d or 5d ion's spin.", "The remaining notes are on the crystal's structure and ground state.", "Without a U, r²SCAN+rVV10 can turn an insulating oxide or halide with moments into a metal.", "The magnetic orders were compared without spin–orbit coupling, which is strong on Ir, and can change which is lowest.", "r²SCAN+rVV10 can give a metal moments that are too large, or that the real one lacks, and can choose the wrong order."], "caution": "Some of these results are doubtful; see the notes after them.", "structure": {"cell": {"a": 9.601}, "sites": [["K", "8c", 0.25, 0.25, 0.25], ["Ir", "4a", 0, 0, 0], ["Cl", "24e", 0.2419, 0, 0]], "relaxed_in": "r²SCAN+rVV10", "starting_structure": "a calculated one, made by putting other elements into a structure from the Materials Project or the Crystallography Open Database and relaxing it with the learned potential PET-OMat"}, "values": {"band_gap_eV": 0.88, "gap_type": "indirect", "valence_top_at": "X", "conduction_bottom_at": "Γ", "least_direct_gap_eV": 1.38, "least_direct_gap_at": "X", "band_gap_with_spin_orbit_eV": null, "sizes_of_the_largest_moments_within_atomic_spheres_μB": {"Ir": 0.61}}, "measured": ["Measured: ordered moment 0.8 μB (for Ir)."], "ground_state": {"method": "r²SCAN+rVV10", "program": "dft", "energy_above_hull_meV_per_atom": 0, "band_gap_eV": 0.0, "band_gap_with_spin_orbit_eV": 0.0, "magnetic_order": "ferromagnetic"}, "notes_on_the_results": {"notes": ["Both edges belong to the minority spin.", "HSE06's state is the lower of two that were found with the d or f orbitals filled differently, by 34 meV per atom.", "The structure was relaxed as a metal's, since r²SCAN+rVV10 leaves it no gap.", "The remaining notes are on the crystal's structure and ground state.", "The Ir ions lie on a symmetry axis and, by a rough count from the net moment, may have their d level partly filled. Uniform strains that split it led to no clearly lower state, but no run started from a Jahn–Teller distortion that alternates from ion to ion. So r²SCAN+rVV10 could have missed a gap that needs such a distortion, or an order of the orbitals or charges.", "Spin–orbit coupling takes the ground state's density of states at the Fermi level from 0.56 to 0.38 per eV per atom. So large a change may come from a sharp peak, and is then unreliable.", "Spin–orbit coupling takes the ground state's largest spin moment from 0.52 to 0.30 μB."]}, "run_times": {"this_property": ["HSE06 single point with band energies (9 atoms, 4×4×4 k-mesh, bands at 2 k-points, spin-polarised): 58 s on 16 vCPUs (Intel Xeon).", "PBEsol+U single point, 2 runs (9 atoms, 16 k-points, spin-polarised): 4 to 9 s each on 4 vCPUs (Intel Xeon).", "PBEsol+U search for the lowest filling of the orbitals (9 atoms, 16 k-points, spin-polarised, light settings): 16 s on 4 vCPUs (Intel Xeon).", "PBEsol+U single point, 2 runs (9 atoms, 16 k-points, spin-polarised): 4 to 5 s each on 4 vCPUs (Intel Xeon).", "HSE06 single point with band energies, 2 runs (9 atoms, 4×4×4 k-mesh, spin-polarised): 36 s (bands at 2 k-points) and 44 s (bands at 7 k-points) on 16 vCPUs (Intel Xeon).", "Together these used 39 vCPU-minutes."]}}